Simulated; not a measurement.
{"fragment": "SiH3SiH2", "formula": "Si2H5", "covered_by": "Nb*, 26 in the cell, or 16.9 a nm²", "face": "NbSi₂(10-12)", "about": "Part of a network of reactions for the thermal atomic layer deposition of NbSi2 on itself. The slab was cut from the crystal at rev-vdW-DF2's lattice (a = 4.810, c = 6.607 Å), and is 7.6 Å thick, with its lowest 52% of atoms held and Si outermost. In rev-vdW-DF2 it had the lowest surface energy, by only 1 to 3%, of 24 endings of 6 low-index faces that aren't polar, each in its smallest cell, at chemical potentials midway between those of the film's equilibria with its two neighbouring solids. In rev-vdW-DF2's tests of this slab with Cl, CO and an adatom, a finer k-mesh than the energies' moved an energy of adsorption by up to 0.006 eV (0.5%), a wider cell (where the site was the same) by 0.01 eV (1.0%), and more held layers by 0.03 eV (2.5%), where the percentages are of those energies' mean size.", "method": "Plane-wave PAW DFT in our DFT code. rev-vdW-DF2 made the structures and vibrations, from starts that learned potentials proposed, and r²SCAN+rVV10, optB88-vdW and RPBE are single points on those structures. optB88-vdW is close kin to rev-vdW-DF2, so their agreement shows little. RPBE has no dispersion, so it binds large fragments too weakly, to the slab and to each other. A star marks what is adsorbed. Energies are electronic, with no zero-point energy unless they say so. PET-MAD ran with D3 dispersion. The slab is Nb27Si60, with its lowest 45 atoms held, in a cell of 1.53 nm² by 27.5 Å, with a dipole correction. Its k-mesh is 2×2 shifted for structures and 3×3 shifted for energies, which are extrapolated from a Gaussian smearing of 0.2 eV. Each energy had a search for lower electronic states. rev-vdW-DF2's also tested for a magnet, and the other methods have spin only where it found one. In a bond or a structure the slab's atoms are marked (s) and the layer's (l), and z is from the slab's highest atom under the layer alone. Atoms count as bonded within 1.22 times the sum of their covalent radii plus 0.1 Å, and hollows of different stacking aren't told apart. Wavenumbers are with the slab held still, so by the reduced mass the stretch of a bond to one of its atoms is too low, by up to about half where that atom is much the lighter. The layer is held still too, so the stretch of a heavy atom's bond to one of its light atoms can be several times too low. The layer serves as the surface. Its atoms stay near their places in the lowest arrangement found in which all touch the slab, and none of the slab's moves by over about 1.8 Å. Each energy is taken against that layer alone. Whatever the equation names is added to the whole layer. Whether such a layer would form, or last at a process's temperature, isn't tested here.", "the_layer_alone_in_rev-vdW-DF2": {"copies_by_their_bonds": {"Nb to 1 Si": 9, "Nb to 1 Nb and 2 Si": 4, "Nb to 2 Nb and 5 Si": 3, "Nb to 1 Nb and 3 Si": 3, "Nb to 3 Nb and 4 Si": 3, "Nb to 2 Nb and 3 Si": 2, "Nb to 1 Nb and 1 Si": 1, "Nb to 2 Nb and 4 Si": 1}, "contacts_of_bonding_length_between_copies": {"Nb–Nb": 82}, "it_rebuilds_the_face": "It moves atoms of the slab by up to about 1.8 Å."}, "known_errors": ["Against 9 binding energies of H, O and small molecules on Ru, Rh and Ir, derived from measurements, the mean absolute error was 0.33 eV (29% of the mean size) in rev-vdW-DF2, 0.49 (43%) in r²SCAN+rVV10, 0.33 (29%) in optB88-vdW and 0.29 (25%) in RPBE. In rev-vdW-DF2, all of them were too strong. RPBE's error is mostly that of NH₃ and two alkanes, which it binds too weakly or not at all. In rev-vdW-DF2, 7 differences between them of over 0.2 eV (0.61 on average) were 25% off, and 100% had the right sign. So rev-vdW-DF2 missed our pass mark (0.2 eV and 25%, with differences under 50% off and 85% right in sign). Trends between faces are barely tested. No measured case had a halogen, a precursor or a large ligand, or was on Mo or a compound.", "That check is of clean faces. Among spectators only two values were checked, water's binding among O on Ru and CO's barrier to burning among O on Rh (with 0.44 of a layer, against the measured 0.5), and the mean absolute error was 0.18 eV (20% of the mean size) in rev-vdW-DF2, 0.33 (37%) in r²SCAN+rVV10, 0.18 (21%) in optB88-vdW and 0.27 (30%) in RPBE. These are too few for a pass.", "A lower arrangement may exist. A fragment that is no step's reactant has seldom had such a start.", "Of 161 random states and tops on covered faces, a search twice as long from another seed found one lower by over 0.1 eV for 29 (18%), by 1.12 eV at most, and only a higher one for 25. It found one for 1 of the 2 that had none.", "In 14 random cases with no spin in the narrower cells, VASP's r²SCAN+rVV10 gave the saddles' heights over their two ends within 0.008 eV of this program's on average (1.0% of their mean size), and 0.04 eV at worst."], "search": "The learned potential PET-MAD relaxed 40 starts, and then 16 changes to the lowest. Another learned potential relaxed the lowest again, with more starts. DFT relaxed 2 of the proposed structures.", "reaction": "2 SiH4(g) → SiH3SiH2* + 1.5 H2(g)", "its_energy_eV": {"covered": {"rev-vdW-DF2": -2.84, "r²SCAN+rVV10": -2.96, "optB88-vdW": -2.77, "RPBE": -1.96, "range": "1.00 eV, 38% of their mean size (0.19 eV without RPBE)", "signs": "agree"}}, "in_rev-vdW-DF2": {"bonded": "Si to 4 Nb; H to 1 Nb (×3); Si to 1 Nb", "bonds_to_the_slab_Å": {"Si1–Nb(l)": [2.58, 2.8, 3.05, 3.21], "H2–Nb(l)": [2.02], "H3–Nb(l)": [2.17], "Si4–Nb(l)": [2.84], "H7–Nb(l)": [2.0]}, "own_bonds_Å": {"Si1–H2": 1.66, "Si1–H3": 1.59, "Si1–Si4": 2.4, "Si4–H5": 1.49, "Si4–H6": 1.5, "Si4–H7": 1.59}, "bader_charge_e": -0.91, "bader_charges_e": {"Si1": 0.69, "H2": -0.62, "H3": -0.69, "Si4": 1.67, "H5": -0.64, "H6": -0.64, "H7": -0.68}, "work_function_eV": {"the_layer_alone": 4.13, "with_it": 4.19}, "wavenumbers_cm-1": "70 96 164 198 246 290 373 430 447 589 601 747 841 882 1088 1221 1271 1566 1611 2127 2152", "structure_Å": "Si1 0.00 0.00 2.63; H2 0.09 -1.29 3.67; H3 1.27 0.75 3.22; Si4 -1.67 1.07 3.98; H5 -1.28 2.38 4.58; H6 -2.27 0.19 5.03; H7 -2.98 1.42 3.16; Nb(l) 0.24 -2.77 2.29; Nb(l) 3.08 0.65 2.03; Nb(l) -0.62 -0.88 0.29; Nb(l) -2.49 1.10 1.26"}, "notes": ["So that value says nothing of the layer's effect, and isn't given."], "doubts": ["Some of these results are doubtful; see the notes after them."], "notes_on_the_results": {"doubts": ["SiH3SiH2* moves an atom of the slab or the layer by 1.5 Å, so it doesn't simply lie on the face as that was cut.", "In rev-vdW-DF2 1 of 2 starts of SiH3SiH2* didn't stay as they were. The lowest of those became SiH2SiH* + 2 H*, 1.54 eV below the given state, which may be short-lived.", "The layer itself may not last. In rev-vdW-DF2 a structure of it in which one of the slab's atoms left its site lay 1.15 eV lower, and was set aside."]}, "run_times": ["a search for a fragment's layers with the learned potential PET-MAD (117 atoms): 2,998 s on 16 vCPUs (AMD EPYC).", "anneals by molecular dynamics, and relaxations with a learned potential, and not DFT (113 atoms): 100 s on one shared H100.", "relaxations with a learned potential, and not DFT, 2 runs (113 to 120 atoms): 2 to 22 s each on one shared H100.", "rev-vdW-DF2 relaxation of a slab in our DFT code, 7 runs (113 to 120 atoms): 154 to 621 s each on 16 vCPUs (AMD EPYC).", "rev-vdW-DF2 single point on a slab in our DFT code, with a search for lower electronic states, 6 runs (113 to 120 atoms): 44 to 1,297 s each on 16 vCPUs (AMD EPYC, Intel Xeon).", "a search for a fragment's poses with the learned potential PET-MAD (120 atoms): 509 s on 16 vCPUs (AMD EPYC).", "r²SCAN+rVV10 single point on a slab in our DFT code, with a search for lower electronic states, 3 runs (113 to 120 atoms): 213 to 300 s each on 16 vCPUs (AMD EPYC).", "optB88-vdW single point on a slab in our DFT code, with a search for lower electronic states, 3 runs (113 to 120 atoms): 121 to 182 s each on 16 vCPUs (Intel Xeon).", "RPBE single point on a slab in our DFT code, with a search for lower electronic states, 3 runs (113 to 120 atoms): 78 to 103 s each on 16 vCPUs (AMD EPYC, Intel Xeon).", "rev-vdW-DF2 force constants of an adsorbate by finite differences in our DFT code, 2 runs (120 atoms): 300 to 410 s each on 16 vCPUs (AMD EPYC)."]}